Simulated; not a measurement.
{"material": "WP₂ on H-terminated diamond(001)", "family": "contacts to diamond", "design": {"semiconductor": "diamond", "face": "(001)", "contact": "WP2", "termination": "H"}, "name": "WP₂ on H-terminated diamond(001)", "semiconductor": "diamond", "semiconductor_face": "(001)", "contact": "WP2", "contact_structure": "relaxed from COD 1537273", "contact_space_group": "Cmc2_1", "spin": "none, so any magnetic order is left out", "terminating_element": "H", "segregated_element": null, "method": "Periodic cells of alternating semiconductor and contact, each with two interfaces and its own orientation of the contact, which takes the strain. The learned potential PET-MAD chose each cell's endings and arrangement. Our DFT code then relaxed all but the semiconductor's middle in r²SCAN (PAW, 480 eV). A barrier joins r²SCAN's Fermi level to the bulk's HSE06 band edges through the electrostatic potential in that middle, with spin–orbit coupling in the valence edge. It and the interface energy are means of the cell's two interfaces. The interface energy is against the bulk semiconductor and the strained contact, whose strain energy is the learned potential's, at the chemical potentials given, which are in the middle of any range that is left free, and against the pure element for any added atoms. That with no reservoir has each cell at the potentials that favour it least, of those that the two crystals allow. A relaxation has settled once its forces are under 0.12 eV/Å and the next step promises under 0.03 eV, or once they are under 0.35 eV/Å and two steps have gained under 0.03 eV.", "check_against_measurements": {"summary": "This method failed its comparison with measurements on such contacts. Against published hole barriers of 38 contacts on bare or terminated diamond, it was 0.62 eV off (root mean square), and 0.31 eV too high on average. The difference between two contacts or terminations was 0.66 eV off, which ties with the 0.67 eV of predicting none. Compounds and interface energies are unchecked. That comparison came before terminated faces were made to keep their order, and a rerun of most of those cases was no better. The calculated gap is 5.30 eV, against a measured 5.47 (as quoted by Baumann and Nemanich, Journal of Applied Physics 83, 2072, 1998). So these values are this method's, and aren't known to be a real contact's.", "properties": {}}, "notes": ["with one cell, the barrier is that of the arrangement found, and another search could give a different one", "every interface is clean and at 0 K; the search lets the outer 3 to 4 Å of each crystal mix, which for a reactive metal can take up most or all of the contact, as that may be only 11 Å thick", "the search is short and can miss the lowest arrangement, and the barriers have no image lowering or band bending", "the k-mesh is shifted to leave out the zone's centre, so states at a band's very edge aren't sampled; a negative barrier means that the Fermi level lies in the band, and its size is rough", "VASP supplied the band edges' small steps from the k-mesh to the true extrema, and the spin–orbit shift", "each face has one terminating atom for each of its outer atoms, and the search favoured arrangements that keep that layer on it under the contact"], "caution": "Some of these results are doubtful; see the notes after them.", "electron_barrier_eV": 4.89, "hole_barrier_eV": 0.41, "hse06_band_gap_eV": 5.3, "interface_energy_J_per_m2": 1.74, "interface_energy_with_no_reservoir_J_per_m2": 1.74, "values_are": "means over the cells", "cells_without_a_result": 0, "barrier_standard_error_eV": 0.14, "barrier_standard_error_is": "from the 0.14 eV by which such a contact's cells usually scatter", "chemical_potentials_against_the_elements_eV": {"C": 0.0, "W": -0.61, "P": -0.3}, "cells": [{"contact_face": "(010)", "contact_strains_percent": [5.5, 0.9], "area_angstrom2": 50.7, "formula": "C176H16P36W18", "electron_barrier_eV": 4.89, "hole_barrier_eV": 0.41, "interface_energy_J_per_m2": 1.74, "k_mesh": [6, 4, 1], "largest_force_eV_per_angstrom": 0.268, "relaxation_settled": true, "thickest_mixed_layer_angstrom": 0.0, "contact_atoms": 54, "contact_atoms_over_3.6_angstrom_from_the_semiconductors": 54, "structure_from_the_learned_potential": {"lattice_angstrom": [[5.035, 0.0, 0.0], [0.0, 10.071, 0.0], [2.567, -2.553, 41.314]], "species": ["W", "W", "W", "P", "P", "P", "W", "W", "W", "P", "P", "P", "P", "P", "P", "H", "H", "H", "H", "H", "H", "H", "H", "C", "C", "C", "C", "C", "C", "C", "C", "C", "C", "C", "C", "C", "C", "C", "C", "C", "C", "C", "C", "C", "C", "C", "C", "C", "C", "C", "C", "C", "C", "C", "C", "C", "C", "C", "C", "C", "C", "C", "C", "C", "C", "C", "C", "C", "C", "C", "C", "C", "C", "C", "C", "C", "C", "C", "C", "C", "C", "C", "C", "C", "C", "C", "C", "C", "C", "C", "C", "C", "C", "C", "C", "C", "C", "C", "C", "C", "C", "C", "C", "C", "C", "C", "C", "C", "C", "C", "C", "C", "C", "C", "C", "C", "C", "C", "C", "C", "C", "C", "C", "C", "C", "C", "C", "C", "C", "C", "C", "C", "C", "C", "C", "C", "C", "C", "C", "C", "C", "C", "C", "C", "C", "C", "C", "C", "C", "C", "C", "C", "C", "C", "C", "C", "C", "C", "C", "C", "C", "C", "C", "C", "C", "C", "C", "C", "C", "C", "C", "C", "C", "C", "C", "C", "C", "C", "C", "C", "C", "C", "C", "C", "C", "C", "C", "C", "C", "C", "C", "C", "C", "C", "C", "C", "C", "C", "C", "H", "H", "H", "H", "H", "H", "H", "H", "P", "P", "P", "P", "P", "P", "W", "W", "W", "P", "P", "P", "W", "W", "W", "P", "P", "P", "P", "P", "P", "W", "W", "W", "P", "P", "P", "P", "P", "P", "W", "W", "W", "P", "P", "P", "P", "P", "P"], "cartesian_positions_angstrom": [[3.526, 1.283, -15.678], [3.526, 7.997, -15.678], [3.526, 4.641, -15.677], [1.646, 6.318, -15.516], [1.646, 2.962, -15.516], [1.646, 9.674, -15.516], [1.029, 1.285, -13.851], [1.029, 4.642, -13.85], [1.029, 7.999, -13.849], [4.124, 9.673, -13.794], [4.124, 6.316, -13.793], [4.125, 2.958, -13.794], [2.298, 2.956, -12.498], [2.293, 6.315, -12.495], [2.297, 9.674, -12.496], [3.78, 3.776, -9.826], [1.247, 3.768, -9.825], [3.785, 1.261, -9.82], [3.793, 6.29, -9.825], [3.772, 8.808, -9.825], [1.245, 8.82, -9.824], [1.254, 1.266, -9.822], [1.26, 6.298, -9.819], [0.81, 3.775, -8.824], [4.226, 1.26, -8.821], [4.227, 3.771, -8.83], [0.808, 8.816, -8.824], [4.232, 6.291, -8.824], [0.81, 1.254, -8.825], [4.225, 8.813, -8.831], [0.816, 6.294, -8.823], [1.165, 2.516, -8.014], [1.162, 10.07, -8.007], [1.159, 5.033, -8.012], [3.869, 10.069, -8.019], [3.875, 2.518, -8.012], [3.871, 5.03, -8.019], [3.875, 7.554, -8.019], [1.165, 7.556, -8.015], [2.516, 5.036, -7.206], [2.521, 2.516, -7.204], [2.518, 10.072, -7.209], [2.52, 7.558, -7.206], [5.03, 5.03, -7.028], [5.037, 2.516, -7.025], [-0.007, 10.076, -7.028], [5.037, 7.553, -7.028], [2.517, 3.776, -6.283], [2.518, 1.254, -6.279], [2.519, 8.815, -6.282], [2.516, 6.298, -6.282], [5.036, 3.774, -6.176], [-0.001, 1.261, -6.171], [-0.0, 8.813, -6.177], [5.033, 6.291, -6.179], [3.762, 3.776, -5.338], [3.761, 8.809, -5.34], [3.761, 1.258, -5.336], [1.275, 3.775, -5.337], [1.272, 6.291, -5.336], [3.76, 6.29, -5.34], [1.272, 1.258, -5.338], [1.275, 8.809, -5.339], [3.763, 10.067, -4.45], [3.764, 2.517, -4.449], [1.275, 7.552, -4.449], [1.273, 2.516, -4.45], [3.763, 5.034, -4.448], [1.272, 5.032, -4.448], [3.761, 7.549, -4.451], [1.273, 10.069, -4.451], [2.518, 7.553, -3.561], [2.518, 0.0, -3.561], [2.518, 2.518, -3.561], [2.518, 5.036, -3.561], [0.0, 7.553, -3.561], [0.0, 0.0, -3.561], [0.0, 2.518, -3.561], [5.036, 5.036, -3.561], [2.518, 8.812, -2.67], [2.518, 1.259, -2.67], [2.518, 3.777, -2.67], [2.518, 6.294, -2.67], [0.0, 8.812, -2.67], [0.0, 1.259, -2.67], [5.036, 3.777, -2.67], [5.036, 6.294, -2.67], [3.777, 6.294, -1.78], [3.777, 8.812, -1.78], [3.777, 1.259, -1.78], [3.777, 3.777, -1.78], [1.259, 6.294, -1.78], [1.259, 8.812, -1.78], [1.259, 1.259, -1.78], [1.259, 3.777, -1.78], [3.777, 7.553, -0.89], [3.777, 10.071, -0.89], [3.777, 2.518, -0.89], [3.777, 5.036, -0.89], [1.259, 7.553, -0.89], [1.259, 10.071, -0.89], [1.259, 2.518, -0.89], [1.259, 5.036, -0.89], [0.0, 5.036, 0.0], [0.0, 7.553, 0.0], [0.0, 0.0, 0.0], [0.0, 2.518, 0.0], [2.518, 5.036, 0.0], [2.518, 7.553, 0.0], [2.518, 0.0, 0.0], [2.518, 2.518, 0.0], [0.0, 6.294, 0.89], [0.0, 8.812, 0.89], [0.0, 1.259, 0.89], [5.036, 3.777, 0.89], [2.518, 6.294, 0.89], [2.518, 8.812, 0.89], [2.518, 1.259, 0.89], [2.518, 3.777, 0.89], [1.259, 3.777, 1.78], [1.259, 6.294, 1.78], [1.259, 8.812, 1.78], [1.259, 1.259, 1.78], [3.777, 3.777, 1.78], [3.777, 6.294, 1.78], [3.777, 8.812, 1.78], [3.777, 1.259, 1.78], [1.259, 5.036, 2.67], [1.259, 7.553, 2.67], [1.259, 0.0, 2.67], [1.259, 2.518, 2.67], [3.777, 5.036, 2.67], [3.777, 7.553, 2.67], [3.777, 0.0, 2.67], [3.777, 2.518, 2.67], [2.518, 2.518, 3.561], [2.518, 5.036, 3.561], [2.518, 7.553, 3.561], [2.518, 0.0, 3.561], [5.036, 2.518, 3.561], [5.036, 5.036, 3.561], [5.036, 7.553, 3.561], [0.0, 0.0, 3.561], [2.521, 3.779, 4.44], [2.516, 6.294, 4.443], [2.518, 1.26, 4.443], [2.52, 8.808, 4.442], [-0.001, 6.294, 4.454], [0.002, 8.808, 4.456], [0.002, 3.779, 4.458], [0.001, 1.26, 4.456], [1.273, 6.294, 5.334], [3.761, 3.78, 5.336], [3.763, 8.812, 5.335], [3.761, 6.297, 5.336], [1.278, 3.777, 5.338], [1.275, 1.258, 5.336], [1.278, 8.81, 5.335], [3.761, 1.254, 5.338], [1.274, 5.038, 6.224], [3.762, 5.037, 6.224], [1.274, 7.551, 6.219], [1.274, 2.516, 6.223], [3.759, 7.552, 6.222], [3.762, 2.521, 6.222], [1.274, 10.069, 6.227], [3.758, 10.067, 6.23], [-0.001, 7.554, 7.056], [-0.002, 2.52, 7.058], [-0.001, 5.033, 7.061], [-0.004, 10.069, 7.062], [2.519, 5.035, 7.167], [2.518, 7.55, 7.164], [2.518, 2.52, 7.162], [2.518, -0.001, 7.169], [5.03, 1.26, 7.912], [5.032, 6.294, 7.916], [5.033, 8.812, 7.911], [-0.006, 3.776, 7.912], [2.511, 8.812, 8.087], [2.518, 3.776, 8.09], [2.51, 1.26, 8.088], [2.514, 6.293, 8.091], [1.156, 8.803, 8.899], [3.866, 6.291, 8.901], [3.869, 8.816, 8.897], [3.867, 1.259, 8.903], [3.872, 3.775, 8.907], [1.161, 6.292, 8.902], [1.154, 1.257, 8.902], [1.157, 3.78, 8.905], [0.804, 7.548, 9.708], [4.215, 0.0, 9.712], [0.796, 10.066, 9.708], [4.225, 7.552, 9.713], [4.22, 2.514, 9.711], [4.222, 5.036, 9.725], [0.804, 5.039, 9.717], [0.8, 2.516, 9.723], [1.234, 7.549, 10.709], [3.771, 10.074, 10.708], [1.229, 0.008, 10.71], [3.784, 2.516, 10.711], [3.788, 7.543, 10.715], [1.232, 5.028, 10.72], [3.794, 5.036, 10.73], [1.229, 2.517, 10.729], [2.35, 3.769, 13.41], [2.347, 7.124, 13.411], [2.347, 0.415, 13.412], [4.175, 7.126, 14.706], [4.175, 0.414, 14.707], [4.175, 3.77, 14.708], [1.081, 8.809, 14.761], [1.082, 5.451, 14.762], [1.082, 2.096, 14.762], [1.704, 7.128, 16.428], [1.704, 0.414, 16.428], [1.705, 3.771, 16.429], [3.581, 8.809, 16.59], [3.581, 2.094, 16.591], [3.581, 5.452, 16.591], [0.025, 0.412, 17.789], [0.026, 3.77, 17.789], [0.024, 7.127, 17.79], [2.562, 2.09, 18.926], [2.561, 5.447, 18.926], [2.562, 8.805, 18.926], [1.062, 0.412, 20.096], [1.062, 3.768, 20.096], [1.062, 7.126, 20.096], [4.198, 2.09, 20.357], [4.198, 5.447, 20.357], [4.198, 8.804, 20.357], [1.686, 2.088, 21.864], [1.686, 5.446, 21.864], [1.686, 8.802, 21.863], [3.584, 3.771, 22.128], [3.584, 7.128, 22.128], [3.584, 0.414, 22.128], [0.053, 2.088, 23.293], [0.053, 5.445, 23.293], [0.053, 8.802, 23.293], [2.535, 3.767, 24.432], [2.533, 7.124, 24.431], [2.534, 0.41, 24.432]]}, "structure_relaxed_in_r2scan": {"lattice_angstrom": [[5.035, 0.0, 0.0], [0.0, 10.071, 0.0], [2.575, -2.551, 41.438]], "species": ["W", "W", "W", "P", "P", "P", "W", "W", "W", "P", "P", "P", "P", "P", "P", "H", "H", "H", "H", "H", "H", "H", "H", "C", "C", "C", "C", "C", "C", "C", "C", "C", "C", "C", "C", "C", "C", "C", "C", "C", "C", "C", "C", "C", "C", "C", "C", "C", "C", "C", "C", "C", "C", "C", "C", "C", "C", "C", "C", "C", "C", "C", "C", "C", "C", "C", "C", "C", "C", "C", "C", "C", "C", "C", "C", "C", "C", "C", "C", "C", "C", "C", "C", "C", "C", "C", "C", "C", "C", "C", "C", "C", "C", "C", "C", "C", "C", "C", "C", "C", "C", "C", "C", "C", "C", "C", "C", "C", "C", "C", "C", "C", "C", "C", "C", "C", "C", "C", "C", "C", "C", "C", "C", "C", "C", "C", "C", "C", "C", "C", "C", "C", "C", "C", "C", "C", "C", "C", "C", "C", "C", "C", "C", "C", "C", "C", "C", "C", "C", "C", "C", "C", "C", "C", "C", "C", "C", "C", "C", "C", "C", "C", "C", "C", "C", "C", "C", "C", "C", "C", "C", "C", "C", "C", "C", "C", "C", "C", "C", "C", "C", "C", "C", "C", "C", "C", "C", "C", "C", "C", "C", "C", "C", "C", "C", "C", "C", "C", "C", "H", "H", "H", "H", "H", "H", "H", "H", "P", "P", "P", "P", "P", "P", "W", "W", "W", "P", "P", "P", "W", "W", "W", "P", "P", "P", "P", "P", "P", "W", "W", "W", "P", "P", "P", "P", "P", "P", "W", "W", "W", "P", "P", "P", "P", "P", "P"], "cartesian_positions_angstrom": [[3.521, 1.285, -15.788], [3.522, 7.999, -15.788], [3.522, 4.642, -15.788], [1.618, 6.32, -15.599], [1.618, 2.964, -15.599], [1.618, 9.677, -15.599], [1.042, 1.285, -13.883], [1.043, 4.642, -13.882], [1.043, 8.0, -13.882], [4.129, 9.678, -13.976], [4.131, 6.321, -13.977], [4.129, 2.963, -13.975], [2.366, 2.961, -12.601], [2.368, 6.321, -12.603], [2.366, 9.68, -12.601], [3.791, 3.776, -9.848], [1.239, 3.778, -9.838], [3.793, 1.263, -9.834], [3.794, 6.288, -9.843], [3.796, 8.81, -9.834], [1.247, 8.808, -9.836], [1.245, 1.259, -9.837], [1.243, 6.295, -9.836], [0.808, 3.778, -8.834], [4.227, 1.262, -8.83], [4.222, 3.779, -8.843], [0.814, 8.811, -8.833], [4.226, 6.288, -8.838], [0.814, 1.258, -8.832], [4.227, 8.808, -8.829], [0.812, 6.294, -8.832], [1.167, 2.52, -8.024], [1.168, 10.07, -8.021], [1.165, 5.036, -8.021], [3.869, 10.07, -8.025], [3.87, 2.524, -8.024], [3.867, 5.033, -8.025], [3.868, 7.545, -8.025], [1.169, 7.553, -8.022], [2.517, 5.036, -7.215], [2.518, 2.518, -7.216], [2.519, 10.071, -7.217], [2.519, 7.554, -7.214], [5.033, 5.035, -7.031], [5.037, 2.518, -7.031], [-0.001, 10.072, -7.032], [5.035, 7.553, -7.032], [2.517, 3.777, -6.287], [2.516, 1.259, -6.289], [2.519, 8.814, -6.288], [2.516, 6.294, -6.287], [5.034, 3.777, -6.18], [-0.001, 1.259, -6.18], [-0.001, 8.812, -6.18], [5.034, 6.294, -6.18], [3.762, 3.775, -5.341], [3.762, 8.811, -5.34], [3.761, 1.257, -5.342], [1.271, 3.775, -5.341], [1.271, 6.294, -5.341], [3.762, 6.293, -5.341], [1.272, 1.257, -5.342], [1.273, 8.811, -5.342], [3.763, 10.07, -4.451], [3.762, 2.516, -4.452], [1.273, 7.552, -4.452], [1.273, 2.516, -4.452], [3.762, 5.034, -4.452], [1.273, 5.035, -4.452], [3.762, 7.552, -4.451], [1.272, 10.069, -4.452], [2.518, 7.553, -3.561], [2.518, 0.0, -3.561], [2.518, 2.518, -3.561], [2.518, 5.036, -3.561], [0.0, 7.553, -3.561], [0.0, 0.0, -3.561], [0.0, 2.518, -3.561], [5.036, 5.036, -3.561], [2.518, 8.812, -2.67], [2.518, 1.259, -2.67], [2.518, 3.777, -2.67], [2.518, 6.294, -2.67], [0.0, 8.812, -2.67], [0.0, 1.259, -2.67], [5.036, 3.777, -2.67], [5.036, 6.294, -2.67], [3.777, 6.294, -1.78], [3.777, 8.812, -1.78], [3.777, 1.259, -1.78], [3.777, 3.777, -1.78], [1.259, 6.294, -1.78], [1.259, 8.812, -1.78], [1.259, 1.259, -1.78], [1.259, 3.777, -1.78], [3.777, 7.553, -0.89], [3.777, 10.071, -0.89], [3.777, 2.518, -0.89], [3.777, 5.036, -0.89], [1.259, 7.553, -0.89], [1.259, 10.071, -0.89], [1.259, 2.518, -0.89], [1.259, 5.036, -0.89], [0.0, 5.036, 0.0], [0.0, 7.553, 0.0], [0.0, 0.0, 0.0], [0.0, 2.518, 0.0], [2.518, 5.036, 0.0], [2.518, 7.553, 0.0], [2.518, 0.0, 0.0], [2.518, 2.518, 0.0], [0.0, 6.294, 0.89], [0.0, 8.812, 0.89], [0.0, 1.259, 0.89], [5.036, 3.777, 0.89], [2.518, 6.294, 0.89], [2.518, 8.812, 0.89], [2.518, 1.259, 0.89], [2.518, 3.777, 0.89], [1.259, 3.777, 1.78], [1.259, 6.294, 1.78], [1.259, 8.812, 1.78], [1.259, 1.259, 1.78], [3.777, 3.777, 1.78], [3.777, 6.294, 1.78], [3.777, 8.812, 1.78], [3.777, 1.259, 1.78], [1.259, 5.036, 2.67], [1.259, 7.553, 2.67], [1.259, 0.0, 2.67], [1.259, 2.518, 2.67], [3.777, 5.036, 2.67], [3.777, 7.553, 2.67], [3.777, 0.0, 2.67], [3.777, 2.518, 2.67], [2.518, 2.518, 3.561], [2.518, 5.036, 3.561], [2.518, 7.553, 3.561], [2.518, 0.0, 3.561], [5.036, 2.518, 3.561], [5.036, 5.036, 3.561], [5.036, 7.553, 3.561], [0.0, 0.0, 3.561], [2.518, 3.777, 4.445], [2.519, 6.294, 4.444], [2.516, 1.26, 4.444], [2.517, 8.811, 4.444], [0.0, 6.294, 4.457], [-0.001, 8.812, 4.457], [0.001, 3.777, 4.456], [-0.001, 1.259, 4.457], [1.276, 6.294, 5.34], [3.762, 3.776, 5.34], [3.76, 8.812, 5.341], [3.762, 6.294, 5.341], [1.275, 3.776, 5.341], [1.274, 1.259, 5.339], [1.274, 8.811, 5.34], [3.76, 1.26, 5.34], [1.274, 5.034, 6.23], [3.76, 5.035, 6.23], [1.273, 7.553, 6.23], [1.273, 2.518, 6.23], [3.759, 7.553, 6.23], [3.76, 2.518, 6.23], [1.272, 10.072, 6.228], [3.759, 10.072, 6.229], [-0.002, 7.552, 7.067], [-0.002, 2.517, 7.066], [-0.001, 5.035, 7.066], [-0.002, 10.072, 7.064], [2.517, 5.036, 7.178], [2.516, 7.554, 7.178], [2.518, 2.517, 7.176], [2.516, -0.002, 7.174], [5.032, 1.259, 7.915], [5.032, 6.293, 7.918], [5.032, 8.814, 7.914], [-0.005, 3.776, 7.916], [2.514, 8.813, 8.101], [2.515, 3.776, 8.101], [2.513, 1.256, 8.1], [2.514, 6.295, 8.102], [1.164, 8.806, 8.904], [3.864, 6.293, 8.907], [3.865, 8.812, 8.904], [3.865, 1.261, 8.907], [3.864, 3.775, 8.912], [1.164, 6.29, 8.908], [1.162, 1.262, 8.907], [1.164, 3.777, 8.906], [0.807, 7.549, 9.716], [4.219, -0.0, 9.713], [0.805, 10.068, 9.708], [4.222, 7.553, 9.714], [4.221, 2.516, 9.724], [4.222, 5.036, 9.72], [0.808, 5.033, 9.72], [0.807, 2.52, 9.72], [1.243, 7.55, 10.718], [3.79, 10.074, 10.719], [1.238, -0.005, 10.711], [3.788, 2.52, 10.728], [3.795, 7.553, 10.722], [1.238, 5.033, 10.725], [3.792, 5.031, 10.726], [1.234, 2.519, 10.726], [2.418, 3.768, 13.441], [2.419, 7.122, 13.444], [2.419, 0.413, 13.444], [4.183, 7.124, 14.815], [4.183, 0.411, 14.815], [4.181, 3.768, 14.814], [1.095, 8.803, 14.722], [1.094, 5.446, 14.722], [1.094, 2.09, 14.722], [1.671, 7.125, 16.438], [1.671, 0.41, 16.438], [1.671, 3.768, 16.438], [3.575, 8.803, 16.625], [3.574, 2.09, 16.625], [3.574, 5.446, 16.625], [0.029, 0.41, 17.835], [0.029, 3.767, 17.835], [0.029, 7.124, 17.835], [2.577, 2.09, 18.942], [2.577, 5.446, 18.942], [2.577, 8.804, 18.942], [1.064, 0.411, 20.119], [1.064, 3.768, 20.119], [1.064, 7.125, 20.119], [4.204, 2.09, 20.385], [4.204, 5.447, 20.385], [4.204, 8.804, 20.385], [1.688, 2.09, 21.888], [1.688, 5.447, 21.888], [1.688, 8.804, 21.888], [3.585, 3.769, 22.154], [3.585, 7.126, 22.154], [3.585, 0.412, 22.154], [0.063, 2.09, 23.331], [0.063, 5.447, 23.331], [0.063, 8.804, 23.331], [2.552, 3.769, 24.441], [2.551, 7.126, 24.44], [2.551, 0.412, 24.44]]}}], "notes_on_the_results": {"notes": ["at hole barriers under 0.59 eV the Fermi level is inside r²SCAN's own valence band, whose holes may hold the barrier up"]}, "run_times": ["structure search with the learned potential PET-MAD (246 atoms): 1,870 s on 16 vCPUs (AMD EPYC).", "r²SCAN relaxation in our DFT code (246 atoms): 1,464 s on 16 vCPUs (Intel Xeon).", "r²SCAN single point in our DFT code (246 atoms): 1,552 s on 16 vCPUs (Intel Xeon)."]}